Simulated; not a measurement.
{"formula": "Sc3IrC4", "space_group": "Immm", "property": "electron–phonon coupling and superconductivity", "method": {"name": "An attempt at harmonic phonons and their coupling to the electrons by linear response in r²SCAN, without spin–orbit coupling", "program": "dft", "known_error": "In our tests, several metals that have been made had an imaginary phonon in PBEsol, and of the 48 that didn't, three had one in r²SCAN."}, "notes": ["The remaining notes are on the crystal's structure and ground state.", "A measured crystal that otherwise matches it is reported with a distortion to a lower symmetry, which the calculated one lacks."], "values": {"electron_phonon_coupling_lambda": null, "superconducting_temperature_K": null}, "structure": {"cell": {"a": 3.447, "b": 4.432, "c": 12.187}, "sites": [["Sc", "2a", 0, 0, 0], ["Sc", "4j", 0.5, 0, 0.3094], ["Ir", "2c", 0.5, 0.5, 0], ["C", "8l", 0, 0.3364, 0.3722]], "relaxed_in": "r²SCAN", "starting_structure": "a calculated one from the Materials Project"}, "ground_state": {"method": "r²SCAN", "program": "dft", "energy_above_hull_meV_per_atom": 0, "magnetic_order": "none"}, "notes_on_the_results": {"notes": ["No value is given. In r²SCAN it has an imaginary harmonic phonon, of 8.4i meV at q = (0.5, 0.5, 0) in the reciprocal axes of the cell that is given. The crystal may distort, or be held by its atoms' own motion, or the functional may be wrong. In that phonon, Ir has 53% of the atoms' mean square displacement and Sc 46%. That displacement is 54% along a and 45% along b. Of the mean square motion between Ir and its nearest neighbours (C), nearly all is across the bonds. There were 2 runs, in which the phonons' mesh, the k-points and the Fermi surface's mesh stood for supercells of the following widths. At 12, 37 and 97 Å, some phonons came out imaginary between the calculated wavevectors. At 14, 28 and 110 Å, a calculated phonon was imaginary, at 8.4i meV. Spin–orbit coupling is left out, which may matter with Ir."]}, "run_times": {"this_property": ["r²SCAN single point, 2 runs (8 atoms): 7 s (135 k-points) and 22 s (960 k-points) on 4 vCPUs (Intel Xeon).", "r²SCAN relaxation (8 atoms, 405 k-points, 3 steps): 5 s on 16 vCPUs (AMD EPYC).", "r²SCAN DFPT electron–phonon coupling with its ground state, Boltzmann resistivity and Eliashberg equations, completed despite an imaginary phonon (8 atoms, 405 k-points, 15-point q-mesh, 7,680-point fine k- and q-mesh): 44 min on 60 vCPUs (Intel Xeon).", "r²SCAN DFPT electron–phonon coupling with its ground state, Boltzmann resistivity and Eliashberg equations, stopped early after an imaginary phonon (8 atoms, 256 k-points, 32-point q-mesh): 2.2 min on 60 vCPUs (Intel Xeon).", "Together these used 46 vCPU-hours."]}}